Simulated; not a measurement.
{"property": "how strain changes a hop's barrier", "host": "zinc-blende CdTe", "formula": "CdTe", "defect": "an interstitial Al", "symbol": "Al_i", "method": "Plane-wave PAW DFT, in a supercell of 256 sites with one k-point away from Γ, Gaussian smearing of 0.01 eV and no symmetry, at 0 K and without vibrations, dispersion or spin–orbit coupling. The starts are the lowest form and the highest saddle of the lowest path for long-range travel that a search with elastic bands had found in r²SCAN, without strain and with an older build. r²SCAN relaxed the atoms to 0.005 eV/Å without strain, and to 0.01 at each strain of the series. The saddle, to twice those forces, came from a minimum-mode search that tested its curvature and order once but not its ends, and was mostly followed by relaxations across that mode and our own Newton steps along it. HSE06, PBEsol and DD-r²SCAN each moved the atoms again, without strain. Each method has its own lattice and elastic constants, and its cutoff's middle is 450 eV in r²SCAN, 390 eV in HSE06, 390 eV in PBEsol and 450 eV in DD-r²SCAN. DD-r²SCAN is a dielectric-dependent global hybrid on r²SCAN, whose 13.3% of exact exchange is the inverse of r²SCAN's optical permittivity. Each relaxed cell was searched for lower electronic states. A strained one starts from the unstrained structure and magnetic order, so another form may come lower under strain. Dipoles come from the stress less the perfect supercell's, averaged over the defect's own symmetry. Charged formation energies have Kumagai and Oba's correction, with r²SCAN's static permittivity and its slope in the strain. Their dipoles take the band edge's own slope, in place of the program's estimated offset. A barrier is a plain difference of energies.", "known_error": "This kind missed its check against measurements. The main methods missed five measured migration volumes, all small, by 93% of their mean size on average. Only one was in a host with a gap, germanium, where r²SCAN has the right sign but over twice the size. No saddle's anisotropy was checked. A migration volume can depend on the supercell's size, mostly in oxides and Ge. In r²SCAN a larger supercell changed 13 of 77 migration volumes by over 10% and 0.5 Å³, with a median of 19% among those. Ten of them were among the 32 in oxides, and two among the five in Ge.", "definitions": "Strain and stress are positive in tension. The conventional cell's a lies along x and its b in the plane of x and y, and tensors are listed as xx, yy, zz, yz, xz and xy. The elastic dipole is minus the formation energy's slope in the strain, with the atoms' chemical potentials fixed. The relaxation volume is that energy's slope in the pressure, where 1 Å³ is 6.24 meV/GPa. It's the crystal's change of volume at a fixed number of sites. An atom's listed neighbours are only its nearest, and may leave out bonds that are over about a tenth longer. A charged defect's values depend on where its electrons go, and have the Fermi level tied to the valence band's top unless they name the conduction band. Where a strain splits either edge, dipoles and slopes take its mean. The barrier is the saddle's energy over the lowest form's, which needn't lie beside it, and leaves out the defect's formation. The migration dipole is the saddle's less the mean over the lowest form's orientations, and a positive migration volume means that pressure raises the barrier. Under biaxial strain the crystal is a film on the named plane with a free face, and under uniaxial stress a bar along the named direction with free sides, both by linear elasticity. Slopes are for the printed orientation under each equivalent plane or direction. The series takes at each sign the one that lowers the energy most, as if the defect could turn, and does so for the form and the saddle separately, so it gives the easiest copy of this hop, which needn't be enough for long-range travel. The barrier's slopes hold only while a strain splits the lowest form's orientations by less than kT.", "notes": ["In its lowest form the added Al has taken a site of Cd, and the atom between the sites is the Cd that it ousted.", "Another form lay within 0.15 eV of the lowest, and could fall below it under strain.", "This charge needn't be the stable one at a given Fermi level.", "HSE06 has no value for the saddle, since its run didn't finish.", "At a volume change of +1.5% in r²SCAN, the saddle may have changed its form, as an atom moved 0.36 Å.", "The series has no value for the saddle at a biaxial strain of -2% and a biaxial strain of +2%, since its run didn't finish."], "host_crystal": {"space_group": "F-43m", "a_b_c_Å": {"r²SCAN": [6.557, 6.557, 6.557], "HSE06": [6.564, 6.564, 6.564], "PBEsol": [6.489, 6.489, 6.489], "DD-r²SCAN": [6.542, 6.542, 6.542]}, "volume_per_atom_Å3": {"r²SCAN": 35.25, "HSE06": 35.35, "PBEsol": 34.16, "DD-r²SCAN": 34.99}, "bulk_modulus_GPa": {"r²SCAN": 40, "HSE06": 40, "PBEsol": 41, "DD-r²SCAN": 42}, "elastic_constants_in_r²SCAN_GPa": {"C11": 52, "C12": 35, "C44": 20}, "band_gap_eV": {"r²SCAN": 1.17, "HSE06": 1.5, "PBEsol": 0.65, "DD-r²SCAN": 1.83}, "gap_under_pressure_meV_per_GPa": {"r²SCAN": 79.7, "HSE06": 86.0, "PBEsol": 70.5, "DD-r²SCAN": 83.7}}, "lowest_form": {"charge": 1, "net_spin_μB": 0, "structure_in_r²SCAN": {"point_group_within_0.04_Å": "3m", "in_words": "One Al has 1 Cd at 2.63 Å and 4 Te at 2.76 to 2.89 Å, and lies 0.51 Å from a site of Cd, which in the perfect crystal has 4 neighbours at a mean 2.84 Å. One Cd lies between the sites, with 1 Al at 2.63 Å, 3 Cd at 2.97 Å and 3 Te at 3.12 Å. The host's other largest moves are Te by 0.47 Å.", "nearest_atoms_Å": ["Al 0.76 0.76 -0.76", "Cd -0.76 -0.76 0.76", "Te -0.54 -0.54 -2.82", "Te 2.82 -0.54 0.54", "Te -0.54 2.82 0.54", "Te 2.43 2.43 -2.43", "Cd -2.28 -2.28 -1.29", "Cd 1.29 -2.28 2.28", "Cd -2.28 1.29 2.28", "Te -0.57 -0.58 3.87", "Te -0.57 -3.87 0.58", "Te -3.87 -0.58 0.58"]}, "Bader_charges_and_volumes_in_r²SCAN": "Al +1.82 e and 10.0 Å³; Cd -0.08 e and 24.4 Å³; the perfect host's Cd +0.62 e and 24.9 Å³; the perfect host's Te -0.62 e and 45.6 Å³", "elastic_dipole_eV": {"r²SCAN": [3.5, 3.5, 3.5, 1.3, 1.3, -1.3], "HSE06": [3.4, 3.4, 3.4, 1.4, 1.4, -1.4], "PBEsol": [3.8, 3.8, 3.8, 1.1, 1.1, -1.1], "DD-r²SCAN": [3.6, 3.6, 3.6, 1.4, 1.4, -1.4]}, "relaxation_volume_Å3": {"r²SCAN": 14.0, "HSE06": 13.9, "PBEsol": 14.9, "DD-r²SCAN": 13.6}, "relaxation_volume_with_the_Fermi_level_at_the_conduction_band_Å3": {"r²SCAN": 26.8, "HSE06": 27.7, "PBEsol": 26.2, "DD-r²SCAN": 27.0}}, "saddle": {"charge": 1, "net_spin_μB": 0, "structure_in_r²SCAN": {"point_group_within_0.04_Å": "1", "in_words": "One Al lies between the sites, with 1 Te at 2.59 Å, 1 Cd at 2.62 Å and 1 Te at 2.85 Å. One Te has 1 Al at 2.59 Å and 3 Cd at 2.89 to 2.96 Å, and lies 1.28 Å from a site of Te, which in the perfect crystal has 4 neighbours at a mean 2.84 Å. The host's other largest moves are Cd by 0.66 Å, Te by 0.53 Å, Cd by 0.45 Å and Cd by 0.43 Å.", "nearest_atoms_Å": ["Te -0.75 -1.05 0.00", "Al 0.75 1.05 0.00", "Cd 1.94 1.62 2.27", "Te 0.10 2.73 -2.21", "Cd -1.77 -2.15 2.47", "Cd 1.69 -2.27 -1.08", "Cd -2.22 1.24 -1.13", "Te 3.72 3.25 0.77", "Cd 5.25 4.83 2.52"]}, "Bader_charges_and_volumes_in_r²SCAN": "Al +1.13 e and 19.5 Å³; Te -0.99 e and 46.0 Å³", "elastic_dipole_eV": {"r²SCAN": [9.4, 8.4, 5.4, 3.2, 1.8, 4.3], "PBEsol": [8.6, 7.8, 5.8, 3.2, 1.3, 3.7], "DD-r²SCAN": [9.8, 8.8, 5.5, 3.2, 2.0, 4.5]}, "relaxation_volume_Å3": {"r²SCAN": 30.8, "PBEsol": 28.7, "DD-r²SCAN": 30.7}, "relaxation_volume_with_the_Fermi_level_at_the_conduction_band_Å3": {"r²SCAN": 43.6, "PBEsol": 40.0, "DD-r²SCAN": 44.1}}, "hop": {"largest_moves_between_its_ends": "Al by (-3.2, 3.3, 0.0) Å", "barrier_eV": {"r²SCAN": 0.54, "PBEsol": 0.63, "DD-r²SCAN": 0.47}, "migration_dipole_eV": {"r²SCAN": [5.9, 4.9, 1.9, 3.2, 1.8, 4.3], "PBEsol": [4.8, 3.9, 2.0, 3.2, 1.3, 3.7], "DD-r²SCAN": [6.2, 5.2, 1.9, 3.2, 2.0, 4.5]}, "migration_volume_Å3": {"r²SCAN": 16.8, "PBEsol": 13.8, "DD-r²SCAN": 17.1}, "slopes_of_the_barrier": {"meV_per_%_of_biaxial_strain": {"(0 0 1)": {"r²SCAN": -83, "PBEsol": -60, "DD-r²SCAN": -88}, "(0 1 0)": {"r²SCAN": -12, "PBEsol": -15, "DD-r²SCAN": -12}, "(1 0 0)": {"r²SCAN": 12, "PBEsol": 6, "DD-r²SCAN": 12}}, "meV_per_%_of_strain_under_uniaxial_stress": {"[1 1 0]": {"r²SCAN": -84, "PBEsol": -67, "DD-r²SCAN": -89}, "[1 -1 0]": {"r²SCAN": 1, "PBEsol": 7, "DD-r²SCAN": 1}, "[1 0 -1]": {"r²SCAN": 12, "PBEsol": 6, "DD-r²SCAN": 14}, "[0 1 1]": {"r²SCAN": -25, "PBEsol": -29, "DD-r²SCAN": -26}, "[0 1 -1]": {"r²SCAN": 37, "PBEsol": 35, "DD-r²SCAN": 37}, "[1 0 1]": {"r²SCAN": -24, "PBEsol": -20, "DD-r²SCAN": -26}}}, "classical_rates_with_an_assumed_prefactor_of_1e13_per_s": {"at_400_°C": {"log10_of_hops_per_s": {"r²SCAN": 9.0, "PBEsol": 8.3, "DD-r²SCAN": 9.5}, "factor_at_1_GPa_of_pressure": {"r²SCAN": 0.16, "PBEsol": 0.23, "DD-r²SCAN": 0.16}, "range_of_the_methods_in_decades": 1.2}}}, "agreement_of_the_methods": "Each of the defect's volumes and slopes has 3 to 4 methods. Of the 13 that aren't close to zero, they agree on every sign, and their range is a median 19% of the largest size.", "series_in_r²SCAN": {"hydrostatic_pressure": {"volume_change_%": [-1.5, 0.0, 1.5], "pressure_GPa": [0.63, 0.0, -0.58], "lowest_form": {"mean_distance_from_Al_to_its_1_nearest_Cd_Å": [2.625, 2.635, 2.645]}, "saddle": {"mean_distance_from_Al_to_its_2_nearest_Te_Å": [2.714, 2.718, 2.693]}, "barrier_eV": [0.601, 0.54, 0.474]}, "biaxial_strain_on_(0 0 1)_unless_another_is_named": {"strain_%": [-2.0, -1.0, 0.0, 1.0, 2.0], "stress_GPa": [-0.84, -0.41, 0.0, 0.38, 0.74], "volume_change_per_unit_strain": 0.65, "lowest_form": {"mean_distance_from_Al_to_its_1_nearest_Cd_Å": [2.626, 2.631, 2.635, 2.64, 2.647]}, "saddle": {"plane": [null, "(1 0 0)", null, "(0 0 1)", null], "mean_distance_from_Al_to_its_2_nearest_Te_Å": [null, 2.708, 2.718, 2.711, null]}, "barrier_eV": [null, 0.524, 0.54, 0.454, null]}, "uniaxial_stress_along_[1 1 0]_unless_another_is_named": {"strain_%": [-1.0, 0.0, 1.0], "stress_GPa": [-0.4, 0.0, 0.39], "volume_change_per_unit_strain": 0.33, "lowest_form": {"direction": ["[1 1 0]", null, "[1 -1 0]"], "mean_distance_from_Al_to_its_1_nearest_Cd_Å": [2.631, 2.635, 2.635]}, "saddle": {"direction": ["[0 1 -1]", null, "[1 1 0]"], "mean_distance_from_Al_to_its_2_nearest_Te_Å": [2.709, 2.718, 2.716]}, "barrier_eV": [0.513, 0.54, 0.47]}}, "run_times": ["r²SCAN relaxation and search for lower states of the perfect supercell, in the DFT code (256 atoms): 874 s on 32 vCPUs (Intel Xeon).", "r²SCAN relaxation and search for lower states, in the DFT code (257 atoms): 923 s on 32 vCPUs (AMD EPYC 9755).", "r²SCAN relaxations and searches for lower states under strain of the perfect supercell, in the DFT code, 6 runs (256 atoms): 649 to 2,309 s each on 32 vCPUs (AMD EPYC, AMD EPYC 9755, Intel Xeon 6975P-C).", "r²SCAN relaxations and searches for lower states under strain, in the DFT code (257 atoms): 8,405 s on 32 vCPUs (AMD EPYC 9755).", "r²SCAN saddle search and search for lower states, in the DFT code (257 atoms): 3,947 s on 32 vCPUs (AMD EPYC 9755).", "r²SCAN saddle searches and searches for lower states under strain, in the DFT code (257 atoms): 17,190 s on 32 vCPUs (Intel Xeon 6975P-C).", "HSE06 relaxation and search for lower states of the perfect supercell, in the DFT code (256 atoms): 171 s on one H100.", "HSE06 relaxation and search for lower states, in the DFT code (257 atoms): 184 s on one H100.", "HSE06 saddle search and search for lower states, in the DFT code, 2 runs (257 atoms): 530 to 668 s each on one H100.", "PBEsol relaxation and search for lower states of the perfect supercell, in the DFT code (256 atoms): 576 s on 32 vCPUs (AMD EPYC 9755).", "PBEsol relaxation and search for lower states, in the DFT code (257 atoms): 624 s on 32 vCPUs (Intel Xeon 6975P-C).", "PBEsol saddle search and search for lower states, in the DFT code (257 atoms): 3,726 s on 32 vCPUs (Intel Xeon Platinum 8488C).", "DD-r²SCAN relaxation and search for lower states of the perfect supercell, in the DFT code (256 atoms): 246 s on one H100.", "DD-r²SCAN relaxation and search for lower states, in the DFT code (257 atoms): 279 s on one H100.", "DD-r²SCAN saddle search and search for lower states, in the DFT code (257 atoms): 325 s on one H100."]}